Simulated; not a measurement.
{"title": "Selective deposition: a molecule's loss from a full layer of Hacac [acetylacetone (enol)] on amorphous Si₃N₄ with 4.3 NH₂ and 4.3 NH per nm², by H₂ [hydrogen]", "notation": "A star marks what is bound to the surface. Where an atom or a bond is called the face's, it may be the layer's.", "scope": "Only a few sorts of loss were searched, and “the by-product” is whatever leaves the layer. No other isomer of what leaves was searched.", "series": [{"series": "Selective deposition: a molecule's loss from a layer of Hacac [acetylacetone (enol)] on each surface, by H₂ [hydrogen]", "what_changes": "the surface"}, {"series": "Selective deposition: a molecule's loss from a layer of each inhibitor on amorphous Si₃N₄ with 4.3 NH₂ and 4.3 NH per nm², by H₂ [hydrogen]", "what_changes": "the inhibitor"}, {"series": "Selective deposition: a molecule's loss from a layer of Hacac [acetylacetone (enol)] on amorphous Si₃N₄ with 4.3 NH₂ and 4.3 NH per nm², by each co-reactant", "what_changes": "the co-reactant"}], "method": {"slab": "The slab was cut from a glass that learned NEP potentials quenched from the melt, and that r²SCAN+rVV10 relaxed to zero stress. Its lower part is held, and the cut bonds there are capped with H. The learned PET-MAD-S 1.6 annealed both the glass and the slab's top, and r²SCAN+rVV10 then chose among several forms. It carries a layer of C₅H₇O₂ from Hacac, held by O–Si bonds, in place of some of the face's NH₂ (Hacac + NH₂* → C₅H₇O₂* + NH₃), with 4 in the cell, or 3.4 per nm². Learned potentials proposed that packing, and it's full by our own criterion. For each sort of loss up to three molecules were tried, from the half that the potential finds better held (or the nearest pairs, for a disulfide), and the easiest is given. A weaker one may go sooner, and the last ones later. For this record DFT relaxed all but the 39 held atoms of the slab's 149 (Si₃₁C₂₀H₄₈N₄₂O₈), in a periodic cell of 10.73 by 10.87 Å at 87° (1.16 nm²) that is 27.5 Å high.", "dft": "Plane-wave PAW DFT, with a cutoff of 540 eV (around which the plane waves fade out), the Γ point alone, Gaussian smearing of 0.01 eV and a dipole correction. Each gas is one molecule in a box, at the same cutoff. Structures were converged on r²SCAN+rVV10's own forces, to 0.03 eV/Å unless a doubt says otherwise, by our optimiser, in which a learned potential only chooses the next point. Each energy is then a single point with a search for lower electronic states, magnetic ones included. The values in HSE06-D3(BJ), optB88-vdW, rev-vdW-DF2 and ωB97M-V are such single points on r²SCAN+rVV10's structures, and not those methods' own minima or saddles.", "search_for_poses": "The bound state is the lowest unreacted one that the searches for reactions met, so only places near the reacting sites were tried.", "search_for_reactions": "The sorts of reaction were chosen by rule, from the molecule's groups and the face's sites. Each was searched with the potential PET-MAD (PET-MAD-S 1.6, learned from r²SCAN without spin), with D3(BJ) added, from many docked starts at a few sites of each kind, by climbing from half-made bonds and by driving them. DFT followed the likeliest paths of the likeliest sorts, going by their tops and by how firmly their products are held. A product is its own path's, and a lower one may lie at another site. A saddle has a negative curvature in DFT, and was followed down on both sides. No barrier was searched for between the gas, the bound state and a path's own start. A lower path, or another reaction altogether, may exist.", "warnings": "The optimiser's points go through the program's interface for dynamics, which can warn of a trajectory's energy whenever the search jumps to an unrelated structure. A real change of electronic state at a given structure shows against its single point, and is then listed as a doubt.", "states": "All of these are r²SCAN+rVV10's, unless a key names another method. An atom's number is its place in the cell, and a bonded neighbour is any atom within about 1.3 times the sum of the covalent radii, which at a saddle can be a mere contact. Energies count from the surface before the step, with any arriving gas far away. An imaginary wavenumber is from DFT's curvature along a direction that the optimiser's model gave, so its size is a lower limit. A slab's gap and edges are those of the whole thin slab at its k-points, surface states and underside included, so they aren't the material's own. Where a molecule has no bound empty level, its LUMO is a state of its box. The dipole is the whole cell's, and is positive where its positive end is on top. Lists of vibrations hold the other atoms still, and so can give a smaller imaginary one. Positions are those of the molecule and the atoms that hold it, with the vacuum along +z."}, "known_errors": ["This method's transition states missed our check against measurements: r²SCAN+rVV10 put 18 of 19, mostly of small molecules on silicon and metals, lower against the gas than experiments do, and was off by 0.38 eV on average (76% of their mean size, or 3.7 decades in a rate at 250 °C), and rev-vdW-DF2 by 0.30 eV (59%). A second check judged r²SCAN+rVV10's mean errors by pass marks that we fixed beforehand. Its measurements are mostly of small molecules, and its desorptions mostly of weakly bound ones, near 200 K. The 55 free-energy barriers to desorption from metals were 22% off, mostly too high, which passes, but is no better than guessing one value for all (rev-vdW-DF2 was 30% off, mostly too low, and misses). Without Au and Ag r²SCAN+rVV10's error is 32%, which would miss. The 31 on bare oxides and graphite were 18% off, which passes (rev-vdW-DF2 was 29% off, and misses). The 20 prefactors of desorption were 1.5 decades off, mostly too high, which only just passes, but is no better than guessing one value for all. The 16 free-energy barriers to a first reaction on metals were 26% off, mostly too low, which misses (rev-vdW-DF2 was 26% off, mostly too low, and misses). The 14 free-energy barriers to a layer's decomposition on metals were 51% off, mostly too high, which misses, and is no better than guessing one value for all (rev-vdW-DF2 was 50% off, and misses). The worst was four times too high, in a perfect layer that left its fragments no free site, and 3 more layers gave no value. The 10 chances that a precursor reacts at a collision were 4.2 decades off, too high in 8, which misses, and is no better than guessing one value for all (rev-vdW-DF2 was 4.0 decades off, too high in 8, and misses). About half of those references are our estimates from the dose that saturates a face, whereas the calculation is for its best site. The 12 chances that H₂ or CH₄ reacts at a collision with a metal were 1.6 decades off, too high in 12, which passes (rev-vdW-DF2 was 1.0 decades off, too high in 10, and passes). The 43 full layers' densities were 27% off, which misses. On metals the outcome was right for 42 of 43 molecules that react on heating, and 18 of 27 that leave whole, which misses. Another 5 of its slowest cases hadn't ended. No rate was checked for a precursor of Mo, Ru or Hf, on a native oxide, or for any precursor on a layer.", "Outside the rates, energies are electronic ones, extrapolated to no smearing, with no zero-point, thermal or entropy terms and no spin–orbit coupling. They hold for this slab and coverage, and the slab's size wasn't varied for this case.", "The layer is one small, perfect patch, and its neighbours' rearranging adds noise to every energy. A molecule beside a gap, a step or an earlier loss may go much sooner. One that has made further bonds to the face or to its neighbours, which this layer leaves out, may go much later.", "These are calculated steps on ideal slabs, and no forecast of whether or where a film grows, even where the methods agree. A rule that we built on such steps called 22 of 50 published cases of selective deposition rightly (44%), where always saying “no selectivity” gets 25.", "The Si₃N₄ slab isn't in its lowest form. The values here count from the slab as it was prepared, unless they say otherwise."], "doubts": ["This is one patch of 1.2 nm² of one glass, whose sites differ from each other and from other patches'. Its top has tetrahedra that share an edge, which may be unusually reactive.", "Some of these results are doubtful; see the notes after them."], "binding": {"value": {"quantity": "adsorption energy, which is negative where it binds. With its sign turned it's the barrier to desorption, if none lies in the way of adsorption", "eV": {"r²SCAN+rVV10": -0.07, "HSE06-D3(BJ)": -0.09, "optB88-vdW": -0.11, "rev-vdW-DF2": -0.08, "ωB97M-V": -0.09}, "agreement": "The slab's 5 methods with dispersion agree on the sign, and span 0.04 eV, about a value near zero."}, "held_by": "no bond or hydrogen bond, going by distances", "shortest_distances_Å": {"its H to the face's O": 2.57}, "states": {"the surface alone": {"bonded_neighbours_Å": {"O96": "C95 1.23", "H115": "C108 1.09"}, "bader_charges_e": {"O96": -1.21, "H115": 0.01}, "gap_eV": {"r²SCAN+rVV10": 2.8, "HSE06-D3(BJ)": 3.82}, "band_edges_from_the_vacuum_eV": {"r²SCAN+rVV10": {"highest_filled": -5.11, "lowest_empty": -2.31}, "HSE06-D3(BJ)": {"highest_filled": -5.7, "lowest_empty": -1.88}}, "dipole_e_Å": 0.1}, "the free molecule": {"bonded_neighbours_Å": {"H150": "H151 0.74", "H151": "H150 0.74"}, "bader_charges_e": {"H150": 0.0, "H151": 0.0}, "homo_lumo_gap_eV": {"r²SCAN+rVV10": 10.91, "HSE06-D3(BJ)": 11.49}}, "the bound molecule": {"bonded_neighbours_Å": {"O96": "C95 1.23", "H115": "C108 1.09", "H150": "H151 0.75", "H151": "H150 0.75"}, "bader_charges_e": {"O96": -1.22, "H115": 0.02, "H150": -0.03, "H151": 0.02, "sum over the atoms from the gas": 0.0}, "gap_eV": {"r²SCAN+rVV10": 2.8, "HSE06-D3(BJ)": 3.82}, "dipole_e_Å": 0.09}}, "vibrations": {"method": "r²SCAN+rVV10, harmonic, with imaginary wavenumbers written as negative", "moving_atoms": "H2", "zero_point_energy_less_the_reactants_eV": 0.06, "wavenumbers_per_cm": [4365, 315, 288, 168, 139, 67]}, "positions_Å": "C95 0.20 5.38 16.63; O96 -0.71 4.80 16.05; C108 -1.41 0.17 15.93; H115 -1.55 1.23 16.14; H150 -1.57 2.66 18.42; H151 -1.50 3.16 17.86"}, "reactions": [{"sort": "the group's replacement by the co-reactant", "equation": "C₅H₇O₂* + H₂ → Hacac + H*", "reacting_bonds": {"where_the_path's_search_began": "at a Si atom bonded to three N and one O, for the first molecule that was tried", "bonds_to_form": ["H151–O124", "H150–Si64"], "bonds_to_break": ["H150–H151", "O128–Si64"]}, "outcome": "One saddle was found on the path.", "doubts": ["Some of these results are doubtful; see the notes after them."], "values": [{"quantity": "barrier, from the bound molecule to the highest saddle", "eV": {"r²SCAN+rVV10": 2.02, "HSE06-D3(BJ)": 2.06, "optB88-vdW": 2.09, "rev-vdW-DF2": 1.98, "ωB97M-V": 2.31}, "agreement": "The slab's 5 methods with dispersion span 0.33 eV, or 16% of r²SCAN+rVV10's value."}, {"quantity": "energy of the highest saddle, from the reactants apart", "eV": {"r²SCAN+rVV10": 1.95, "HSE06-D3(BJ)": 1.97, "optB88-vdW": 1.98, "rev-vdW-DF2": 1.89, "ωB97M-V": 2.22}, "agreement": "The slab's 5 methods with dispersion agree on the sign, and span 0.33 eV, or 17% of r²SCAN+rVV10's value."}, {"quantity": "reaction energy with all the products on the surface, from the reactants apart", "eV": {"r²SCAN+rVV10": 0.22, "HSE06-D3(BJ)": 0.08, "optB88-vdW": 0.23, "rev-vdW-DF2": 0.13, "ωB97M-V": 0.31}, "agreement": "The slab's 5 methods with dispersion agree on the sign, and span 0.23 eV, or 105% of r²SCAN+rVV10's value."}, {"quantity": "reaction energy with the by-product in the gas, from the reactants apart", "eV": {"r²SCAN+rVV10": 0.92, "HSE06-D3(BJ)": 0.76, "optB88-vdW": 1.07, "rev-vdW-DF2": 0.73, "ωB97M-V": 1.1}, "agreement": "The slab's 5 methods with dispersion agree on the sign, and span 0.37 eV, or 40% of r²SCAN+rVV10's value."}, {"quantity": "desorption energy of the by-product, which includes the surface's relaxation afterwards, with no barrier searched for", "eV": {"r²SCAN+rVV10": 0.7, "HSE06-D3(BJ)": 0.68, "optB88-vdW": 0.84, "rev-vdW-DF2": 0.61, "ωB97M-V": 0.78}, "agreement": "The slab's 5 methods with dispersion agree on the sign, and span 0.23 eV, or 33% of r²SCAN+rVV10's value."}], "states": [{"state": "the path's start", "is": "a minimum", "energy_eV": 0.45, "lengths_Å": {"H151–O124": 4.37, "H150–Si64": 2.78, "H150–H151": 0.74, "O128–Si64": 1.68}}, {"state": "the saddle", "is": "a saddle", "energy_eV": 1.95, "lengths_Å": {"H151–O124": 1.26, "H150–Si64": 1.75, "H150–H151": 0.97, "O128–Si64": 1.77}, "angles_deg": {"H150–H151–O124": 172, "H151–H150–Si64": 122, "O128–Si64–H150": 78}, "imaginary_wavenumber_per_cm": 815, "bonded_neighbours_Å": {"Si64": "N65 1.71, N43 1.75, N55 1.75, H150 1.75, O128 1.77", "O124": "H151 1.26, C123 1.27", "O128": "C126 1.30, Si64 1.77", "H150": "H151 0.97, Si64 1.75", "H151": "H150 0.97, O124 1.26"}, "bader_charges_e": {"Si64": 3.2, "O124": -1.18, "O128": -1.4, "H150": -0.53, "H151": 0.44}, "gap_eV": {"r²SCAN+rVV10": 2.11, "HSE06-D3(BJ)": 3.09}, "dipole_e_Å": 0.28}, {"state": "the path's end", "is": "a minimum", "energy_eV": 0.22, "lengths_Å": {"H151–O124": 1.03, "H150–Si64": 1.48, "H150–H151": 3.14, "O128–Si64": 5.85}, "bonded_neighbours_Å": {"Si64": "H150 1.48, N43 1.69, N65 1.69, N55 1.72", "O124": "H151 1.03, C123 1.32", "O128": "C126 1.26", "H150": "Si64 1.48", "H151": "O124 1.03"}, "bader_charges_e": {"Si64": 3.13, "O124": -1.2, "O128": -1.21, "H150": -0.71, "H151": 0.64}, "gap_eV": {"r²SCAN+rVV10": 2.87, "HSE06-D3(BJ)": 3.84}, "dipole_e_Å": 0.19}, {"state": "the surface after the step", "is": "a minimum", "lengths_Å": {"H150–Si64": 1.49}, "bonded_neighbours_Å": {"Si64": "H150 1.49, N43 1.69, N65 1.69, N55 1.72", "H150": "Si64 1.49"}, "bader_charges_e": {"Si64": 3.14, "H150": -0.72}, "gap_eV": {"r²SCAN+rVV10": 2.93, "HSE06-D3(BJ)": 3.94}, "band_edges_from_the_vacuum_eV": {"r²SCAN+rVV10": {"highest_filled": -5.3, "lowest_empty": -2.37}, "HSE06-D3(BJ)": {"highest_filled": -5.9, "lowest_empty": -1.96}}, "dipole_e_Å": 0.0}, {"state": "the leaving gas", "is": "a molecule of C₅H₈O₂", "lengths_Å": {"H151–O124": 1.03}, "bonded_neighbours_Å": {"O124": "H151 1.03, C123 1.31", "O128": "C126 1.25", "H151": "O124 1.03"}, "bader_charges_e": {"O124": -1.2, "O128": -1.2, "H151": 0.64}, "homo_lumo_gap_eV": {"r²SCAN+rVV10": 4.08, "HSE06-D3(BJ)": 4.96}}], "vibrations_at_its_top": {"method": "r²SCAN+rVV10, harmonic, with imaginary wavenumbers written as negative", "moving_atoms": "C5H10O2Si", "zero_point_energy_less_the_reactants_eV": 0.11, "wavenumbers_per_cm": [3387, 3186, 3147, 3138, 3091, 3084, 3020, 3019, 1873, 1586, 1558, 1484, 1468, 1462, 1455, 1442, 1412, 1404, 1388, 1366, 1296, 1204, 1133, 1072, 1059, 1047, 1037, 1024, 970, 950, 820, 793, 673, 659, 608, 599, 559, 529, 508, 493, 430, 368, 286, 249, 208, 192, 174, 152, 141, 132, 116, 90, 58, -810]}, "positions_Å": {"the saddle": "N43 7.01 7.61 11.13; N55 8.96 8.83 12.22; Si64 7.87 7.53 12.65; N65 8.72 6.05 12.58; C122 4.61 8.28 17.10; C123 5.62 7.84 16.10; O124 5.16 7.68 14.92; C125 6.96 7.62 16.45; C126 8.02 7.64 15.56; C127 9.39 7.30 16.01; O128 7.90 8.07 14.34; H129 3.72 7.64 17.05; H130 4.28 9.29 16.83; H131 5.00 8.30 18.12; H132 7.19 7.50 17.50; H133 9.99 8.21 16.07; H134 9.39 6.82 16.98; H135 9.85 6.63 15.27; H150 6.40 6.82 13.29; H151 5.92 7.21 14.04", "the surface after the step": "N43 7.06 7.58 11.07; N55 8.96 8.88 12.36; Si64 7.90 7.53 12.54; N65 8.69 6.03 12.53; H150 7.07 7.60 13.77"}, "notes_on_the_results": {"doubts": ["The path's start lies 0.52 eV above the adsorbed complex. No path up to it was converged, so a higher saddle may lie there."]}}], "rates": {"about": "Rates are by transition-state theory, from each named method's energies on r²SCAN+rVV10's structures, with a value for each temperature. The spread is the range of the methods' logarithms. rev-vdW-DF2 and optB88-vdW are close kin, so their agreement shows little. Gases are ideal, with their translation, rigid rotation, symmetry number and spin. Calculated vibrations are r²SCAN+rVV10's harmonic ones, of the whole molecule and of the surface's light atoms that it engages. A small imaginary one counts as real, and any under 50 cm⁻¹ is raised to that. Every site is taken to cover 0.2 nm², to match the calculated one, to ignore its neighbours and to trap each molecule that strikes it while it's empty. Desorption follows from that by detailed balance. “At once” marks a constant over kT/h, about 10¹³ s⁻¹, where this theory fails and no spread is given. A reaction's rate is how fast an unreacted site is converted for good, if that were its only reaction. A layer's group that leaves as a molecule counts as lost only once it's in the gas. The rate includes the wait for a molecule, so it can't exceed the collisions, and methods that all reach that limit may still differ on the barrier. Tunnelling, other conformers and a weakly bound molecule's free gliding are left out, so the spread isn't the whole error. These are single steps on an ideal face, and not rates of growth.", "celsius": [150, 250, 350, 450], "gas_pressure_Pa": 10, "log10_collisions_with_a_site_per_second": [5.3, 5.2, 5.2, 5.1], "the_whole_molecule": {"vibrations": "calculated", "entropy_of_adsorption_J_per_mol_K_at_250_C_and_1_bar": -73, "desorption": {"log10_prefactor_per_second_at_250_C": 12.8, "arrhenius_activation_energy_eV_at_250_C": {"optB88-vdW": 0.02}, "log10_rate_constant_per_second": {"r²SCAN+rVV10": ["at once", 13.0, 13.0, 12.9], "rev-vdW-DF2": [12.9, 12.9, 12.9, 12.8], "optB88-vdW": [12.6, 12.6, 12.6, 12.6], "HSE06-D3(BJ)": [12.8, 12.8, 12.8, 12.8], "ωB97M-V": [12.8, 12.8, 12.8, 12.8], "spread": [null, 0.4, 0.4, 0.3]}}, "log10_share_of_sites_taken_if_it_did_not_react": {"r²SCAN+rVV10": [-7.8, -7.8, -7.8, -7.8], "rev-vdW-DF2": [-7.6, -7.7, -7.7, -7.7], "optB88-vdW": [-7.3, -7.4, -7.5, -7.5], "HSE06-D3(BJ)": [-7.6, -7.6, -7.6, -7.6], "ωB97M-V": [-7.6, -7.6, -7.7, -7.7], "spread": [0.5, 0.4, 0.3, 0.3]}}, "reactions": [{"equation": "C₅H₇O₂* + H₂ → Hacac + H*", "vibrations": "calculated", "over_its_transition_state_from_the_bound_molecule": {"log10_prefactor_per_second_at_250_C": 10.5, "arrhenius_activation_energy_eV_at_250_C": {"r²SCAN+rVV10": 1.99, "rev-vdW-DF2": 1.95, "optB88-vdW": 2.06, "HSE06-D3(BJ)": 2.03, "ωB97M-V": 2.28}, "log10_rate_constant_per_second": {"r²SCAN+rVV10": [-13.3, -8.7, -5.6, -3.4], "rev-vdW-DF2": [-12.8, -8.3, -5.3, -3.1], "optB88-vdW": [-14.1, -9.4, -6.2, -3.9], "HSE06-D3(BJ)": [-13.8, -9.1, -6.0, -3.7], "ωB97M-V": [-16.7, -11.5, -8.0, -5.5], "spread": [3.9, 3.2, 2.7, 2.4]}}, "log10_reverse_rate_constant_per_second": {"r²SCAN+rVV10": [-8.1, -4.4, -1.8, 0.0], "rev-vdW-DF2": [-8.4, -4.7, -2.1, -0.2], "optB88-vdW": [-8.3, -4.5, -2.0, -0.1], "HSE06-D3(BJ)": [-9.9, -5.9, -3.1, -1.1], "ωB97M-V": [-10.2, -6.1, -3.3, -1.2], "spread": [2.1, 1.7, 1.5, 1.2]}, "desorption_of_its_by_product": {"log10_prefactor_per_second_at_250_C": 17.1, "arrhenius_activation_energy_eV_at_250_C": {"r²SCAN+rVV10": 0.59, "rev-vdW-DF2": 0.49, "optB88-vdW": 0.73, "HSE06-D3(BJ)": 0.56, "ωB97M-V": 0.67}, "log10_rate_constant_per_second": {"r²SCAN+rVV10": [10.1, 11.5, 12.4, 13.0], "rev-vdW-DF2": [11.2, 12.4, "at once", "at once"], "optB88-vdW": [8.5, 10.1, 11.2, 12.0], "HSE06-D3(BJ)": [10.4, 11.7, 12.6, 13.2], "ωB97M-V": [9.1, 10.7, 11.7, 12.4], "spread": [2.7, 2.3, null, null]}}, "log10_chance_that_a_colliding_molecule_reacts_before_it_leaves": {"r²SCAN+rVV10": [-26.3, -21.7, -18.6, -16.3], "rev-vdW-DF2": [-25.6, -21.2, -18.2, -16.0], "optB88-vdW": [-26.7, -22.0, -18.9, -16.6], "HSE06-D3(BJ)": [-26.6, -22.0, -18.8, -16.5], "ωB97M-V": [-29.6, -24.4, -20.8, -18.3], "spread": [4.0, 3.2, 2.6, 2.3]}, "log10_rate_per_site_per_second": {"r²SCAN+rVV10": [-21.0, -16.5, -13.4, -11.2], "rev-vdW-DF2": [-20.4, -16.0, -13.0, -10.8], "optB88-vdW": [-21.4, -16.8, -13.7, -11.4], "HSE06-D3(BJ)": [-21.3, -16.7, -13.6, -11.4], "ωB97M-V": [-24.3, -19.2, -15.7, -13.1], "spread": [3.9, 3.2, 2.7, 2.3]}}]}, "notes_on_the_results": {"doubts": ["The layer is crowded, in that its weakest molecule gains 0.3 eV less than a lone one in r²SCAN+rVV10. Any one molecule's loss can relieve that, so a fast loss may only thin the layer."]}, "run_times": ["r²SCAN+rVV10 relaxation, with the learned potential PET-MAD choosing the steps, 5 runs (136 to 151 atoms): 47 to 99 s each on 16 vCPUs (AMD EPYC).", "r²SCAN+rVV10 single point, with a search for lower electronic states, 8 runs (136 to 151 atoms): 74 to 130 s each on 16 vCPUs (AMD EPYC, Intel Xeon).", "r²SCAN+rVV10 relaxation of a molecule in the DFT code, with the learned potential PET-MAD choosing the steps, 2 runs (2 to 15 atoms): 13 to 37 s each on 8 vCPUs (AMD EPYC).", "r²SCAN+rVV10 single point of a molecule in the DFT code, with a search for lower electronic states, 2 runs (2 to 15 atoms): 18 to 73 s each on 8 vCPUs (AMD EPYC, Intel Xeon).", "search for the step's paths with the learned potential PET-MAD and D3(BJ) (151 atoms): 5,275 s on 32 vCPUs (AMD EPYC).", "r²SCAN+rVV10 search for saddles and their ends in the DFT code, with the learned potential PET-MAD choosing the steps (151 atoms): 690 s on 16 vCPUs (AMD EPYC).", "anneals by molecular dynamics, and relaxations with a learned potential, and not DFT (136 atoms): 18 s on one shared H100.", "rev-vdW-DF2 single point of a molecule in the DFT code, with a search for lower electronic states, 2 runs (2 to 15 atoms): 10 to 53 s each on 8 vCPUs (AMD EPYC, Intel Xeon).", "optB88-vdW single point of a molecule in the DFT code, with a search for lower electronic states, 2 runs (2 to 15 atoms): 10 to 51 s each on 8 vCPUs (AMD EPYC, Intel Xeon).", "HSE06-D3(BJ) single point of a molecule in the DFT code, with a search for lower electronic states, 2 runs (2 to 15 atoms): 9 to 48 s each on 8 vCPUs (AMD EPYC).", "ωB97M-V single point of a molecule in the DFT code, with a search for lower electronic states, 2 runs (2 to 15 atoms): 25 to 164 s each on 8 vCPUs (AMD EPYC, Intel Xeon).", "rev-vdW-DF2 single point, with a search for lower electronic states (149 atoms): 51 s on 16 vCPUs (AMD EPYC).", "optB88-vdW single point, with a search for lower electronic states (149 atoms): 85 s on 16 vCPUs (Intel Xeon).", "HSE06-D3(BJ) single point, with a search for lower electronic states (149 atoms): 13 s on one H200.", "ωB97M-V single point, with a search for lower electronic states (149 atoms): 28 s on one H200.", "rev-vdW-DF2 single points on 4 structures in the DFT code, with a search for lower electronic states (151 atoms): 233 s on 16 vCPUs (AMD EPYC).", "optB88-vdW single points on 4 structures in the DFT code, with a search for lower electronic states (151 atoms): 213 s on 16 vCPUs (AMD EPYC).", "HSE06-D3(BJ) single points on 4 structures in the DFT code, with a search for lower electronic states (151 atoms): 59 s on one H200.", "ωB97M-V single points on 4 structures in the DFT code, with a search for lower electronic states (151 atoms): 123 s on one H200.", "r²SCAN+rVV10 force constants by finite differences in the DFT code, 10 runs (136 to 151 atoms): 148 to 637 s each on 16 vCPUs (AMD EPYC).", "r²SCAN+rVV10 force constants by finite differences in the DFT code, 2 runs (2 to 15 atoms): 25 to 935 s each on 8 vCPUs (AMD EPYC)."]}